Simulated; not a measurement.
{"formula": "CuV6O15", "space_group": "P-1", "property": "magnetic ground state among collinear orders", "method": {"name": "r²SCAN", "program": "dft", "known_error": "On oxides and halides that come out as metals without a U in our tests, it told rightly whether a magnet has a net moment or is an antiferromagnet in 25 of 44, and gave moments to 32 of 38 that have no magnetic order. Its competing phases and elements may have used any of our builds. Put on one zero, their energies agreed within 0.13 meV per atom in nine of ten, but about one magnetic run in fifty ended in another state."}, "notes": ["The moments are spins alone, and a site's is that within a sphere whose radius is about 0.4 of its atom's shortest bond.", "A label such as V3 counts that element's sites, in the structure's order.", "The polarisation is averaged over about 0.1 eV.", "Moments that are too large can reverse the polarisation's sign, as they do in iron.", "r²SCAN binds monovalent Cu in oxides too weakly against divalent Cu and the metal, by about 0.1 eV for each Cu atom in our test against measurement. So it makes Cu₂O unstable against CuO and Cu, though the real one is stable.", "In our tests r²SCAN made most magnetic metals' net moments too large, a few by over half. A weak moment can be several times too large, and even a large one may not be real.", "Without a U, r²SCAN can turn an insulating oxide or halide with moments into a metal."], "caution": "Some of these results are doubtful; see the notes after them.", "structure": {"cell": {"a": 7.193, "b": 7.718, "c": 10.051, "alpha": 105.76, "beta": 90.57, "gamma": 103.09}, "sites": [["Cu", "2i", 0.192, 0.033, 0.369], ["V", "2i", 0.0599, 0.2234, 0.1219], ["V", "2i", 0.138, 0.5853, 0.4079], ["V", "2i", 0.1687, 0.665, 0.0912], ["V", "2i", 0.3298, 0.324, 0.9005], ["V", "2i", 0.3566, 0.433, 0.5947], ["V", "2i", 0.4437, 0.7759, 0.8786], ["O", "1a", 0, 0, 0], ["O", "1d", 0.5, 0, 0], ["O", "2i", 0.0698, 0.1881, 0.2734], ["O", "2i", 0.0953, 0.3783, 0.9521], ["O", "2i", 0.1244, 0.5058, 0.5816], ["O", "2i", 0.1323, 0.5227, 0.2229], ["O", "2i", 0.1685, 0.8061, 0.4508], ["O", "2i", 0.1815, 0.7336, 0.9133], ["O", "2i", 0.2137, 0.8677, 0.2011], ["O", "2i", 0.2735, 0.1281, 0.7923], ["O", "2i", 0.283, 0.2109, 0.5373], ["O", "2i", 0.3165, 0.2645, 0.0804], ["O", "2i", 0.3709, 0.4801, 0.779], ["O", "2i", 0.3787, 0.5287, 0.4308], ["O", "2i", 0.4093, 0.6304, 0.0527], ["O", "2i", 0.4617, 0.8031, 0.7273]], "relaxed_in": "r²SCAN", "starting_structure": "a calculated one from the Alexandria database"}, "values": {"magnetic_order": "ferrimagnetic", "kind_of_order_is_decided_in_this_method": false, "net_moment_μB_per_formula_unit": 0.35, "magnetisation_T": 0.016, "site_moments_μB": {"V3": 0.22, "V2": 0.1, "V1": -0.14, "V4": 0.17, "V5": 0.1, "V6": -0.12, "O9": -0.03, "O1": 0.04, "O2": 0.04}, "spin_polarisation_at_fermi_level_percent": 44, "list_of_orders": [{"order": "parallel spins on V3 and V4 with V1 and V6 opposed", "energy_meV_per_magnetic_atom": 0.0}, {"order": "parallel spins", "energy_meV_per_magnetic_atom": 0}, {"order": "spins opposed in half of the V1–V3 pairs at 3.10 Å, all of the V3–V3 pairs at 5.97 Å and none of the V1–V1 pairs at 7.80 Å", "energy_meV_per_magnetic_atom": 0.2}]}, "ground_state": {"method": "r²SCAN", "program": "dft", "energy_above_hull_meV_per_atom": 6}, "notes_on_the_results": {"notes": ["By their coarse meshes of k-points, the list's energies can be several meV off.", "The crystal's relaxation began in space group P1 with 44 atoms in the primitive cell, and ended within 0.03 Å of the higher symmetry of space group P-1.", "The magnetic order is undecided, since the lowest states are too close to rank with confidence. One of them has a net moment of 1.0 μB per formula unit, and the values are for another. Spins are opposed in all of the V3–V6 pairs at 3.09 Å and in all of the V1–V3 pairs at 3.10 Å. The pairs that O bridges at over 140° are V–O–V at 3.56 to 3.62 Å (144 to 180°), all parallel.", "This is the lowest state found from 15 collinear starts. The list's distances and energies, per magnetic atom, are from rougher runs with fewer k-points, on the structure relaxed from parallel spins. With the two compared states relaxed and with the full k-points, the best other state whose large spins aren't parallel lies 0.4 meV per magnetic atom higher. The list leaves out further states, from +0.4 up. The atoms that count as magnetic here are 2/3 of the V.", "The ground state's Fermi level lies about 0.5 eV above a gap of about 0.7 eV, with 6 electrons between them for every 44 atoms."]}}